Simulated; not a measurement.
{"formula": "Y6GaSe4", "space_group": "Cmcm", "property": "relaxed structure and formation energy", "method": {"name": "r²SCAN+rVV10", "program": "dft", "known_error": "On compounds with a large volume per atom in our tests, it missed measured formation enthalpies by 0.06 eV per atom and volumes by 1.7% on average. Its competing phases and elements may have used any of our builds. Put on one zero, their energies agreed within 0.13 meV per atom in nine of ten, but about one magnetic run in fifty ended in another state."}, "notes": ["A learned potential took the relaxation's first steps, and DFT finished it. No distortion of lower symmetry was looked for, except any that an order of spins or orbitals brings, so the crystal may be unstable against one.", "The hull is built from a list of measured and predicted phases of these elements, in the same method. Most of those were relaxed by a learned potential and then loosely by DFT, which in a few left the potential's cell as it was.", "In our tests the cohesive energies of 22 transition metals missed by 0.4 eV per atom on average, and a compound carries its elements' errors in proportion.", "The states at the Fermi level are averaged over about 0.1 eV.", "A label such as Y1 counts that element's sites, in the structure's order.", "The formation energy is relative to hcp Y (ferromagnetic in r²SCAN+rVV10, unlike the real metal; the moments lower that metal by about 40 meV per Y atom), α-Ga and trigonal Se.", "Our list of phases has no other structure of this formula, so none was compared."], "caution": "Some of these results are doubtful; see the notes after them.", "structure": {"cell": {"a": 3.996, "b": 13.305, "c": 20.57}, "sites": [["Y", "4a", 0, 0, 0], ["Y", "4c", 0, 0.1646, 0.25], ["Y", "8f", 0, 0.2678, 0.5972], ["Y", "8f", 0, 0.4441, 0.1671], ["Ga", "4c", 0, 0.8269, 0.25], ["Se", "8f", 0, 0.0846, 0.1241], ["Se", "8f", 0, 0.3578, 0.037]], "relaxed_in": "r²SCAN+rVV10", "before_relaxation": {"source": "a calculated one from the Alexandria database", "space_group": "Cmcm", "cell": {"a": 4.023, "b": 13.378, "c": 20.712}, "sites": [["Y", "4a", 0, 0, 0], ["Y", "4c", 0, 0.1662, 0.25], ["Y", "8f", 0, 0.2711, 0.5955], ["Y", "8f", 0, 0.4434, 0.1672], ["Ga", "4c", 0, 0.8285, 0.25], ["Se", "8f", 0, 0.0833, 0.1248], ["Se", "8f", 0, 0.3577, 0.0379]]}}, "values": {"formation_energy_eV_per_atom": -1.645, "energy_above_hull_meV_per_atom": 42, "cohesive_energy_eV_per_atom": 5.27, "band_gap_eV": 0.0, "states_at_fermi_level_per_eV_per_atom": 0.52, "unenhanced_sommerfeld_coefficient_mJ_per_K2_per_mol_of_atoms": 1.22, "density_g_per_cm3": 5.58, "volume_Å3_per_atom": 24.85, "magnetic_order": "ferromagnetic", "kind_of_order_is_decided_in_this_method": false, "net_moment_μB_per_formula_unit": 1.27, "dimensions_of_bonding": 3, "is_polar": false, "nearest_neighbours_Å": {"Y–Se": 2.79, "Y–Ga": 2.94}, "neighbours": {"Y1": "6 Se (2 at 2.79 and 4 at 2.86 Å) [YSe₆ octahedron]", "Y2": "2 Se at 2.80 Å and 2 Ga at 2.94 Å", "Y3": "5 Se (2 at 2.86, 2 at 2.88 and 1 at 3.01 Å) and 1 Ga at 3.39 Å", "Y4": "3 Se (2 at 2.88 and 1 at 2.91 Å), 2 Ga at 3.05 Å and 1 Y at 3.41 Å", "Ga": "8 Y (2 at 2.94, 4 at 3.05 and 2 at 3.39 Å)", "Se1": "6 Y at 2.79 to 2.88 Å", "Se2": "6 Y at 2.86 to 3.01 Å"}, "shortest_distances_of_other_pairs_Å": {"Ga–Ga": 4.0}, "lowest_mixture_of_other_formulas": [{"formula": "Y5GaSe4", "space_group": "I4/m", "share_of_atoms": 0.909, "formation_energy_eV_per_atom": -1.856, "structure_is_from": "Alexandria"}, {"formula": "Y", "share_of_atoms": 0.091}], "energy_above_that_mixture_meV_per_atom": 42}, "notes_on_the_results": {"notes": ["Through its 2 to 6 Se, each Y shares edges with 0 to 12 Y, and corners with 6 to 10 Y (Y–Se–Y 80 to 180°). That count leaves out Ga.", "The relaxed crystal is itself among the listed phases, one from Alexandria.", "The magnetic order is undecided, since the lowest states are too close to rank with confidence. DFT often gives a metal weak moments that the real one lacks, so this one's may not be real."]}, "run_times": {"relaxation_and_ground_state": ["The learned potential PET-MAD, first guess at the structure, which DFT may not use (22 atoms): 16 s on 4 vCPUs (AMD EPYC).", "r²SCAN+rVV10 single point, 15 runs: from 12 s (22 atoms, 96 k-points, light settings) to 2.3 min (22 atoms, 96 k-points, spin-polarised, light settings) on 16 vCPUs, summing to 12 min.", "r²SCAN+rVV10 relaxation, 2 runs (22 atoms): 33 s (80 k-points, 6 steps) and 71 s (96 k-points, spin-polarised, 5 steps) on 16 vCPUs (AMD EPYC).", "r²SCAN+rVV10 single point with band energies (22 atoms, 160 k-points, bands at 112 k-points, spin-polarised): 1.8 min on 16 vCPUs (AMD EPYC).", "Together these used 4.3 vCPU-hours."]}}